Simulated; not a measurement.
{"step": "AlH2(dmap)* → AlH(dmap)* + H*", "abbreviations": {"dmap": "1-dimethylamino-2-propoxide, C5H12NO"}, "face": "θ-CuAl₂(101)", "about": "Part of a network of reactions for the thermal atomic layer deposition of CuAl2 on itself. The slab was cut from the crystal at rev-vdW-DF2's lattice (a = 6.044, c = 4.870 Å), and is 6.3 Å thick, with its lowest 42% of atoms held and Al and Cu outermost. In rev-vdW-DF2 its surface energy is 20% above that of the lowest face that was tried, (001), at chemical potentials midway between those of the film's equilibria with its two neighbouring solids. In rev-vdW-DF2's tests of this slab with Cl, CO and an adatom, a finer k-mesh than the energies' moved an energy of adsorption by up to 0.03 eV (2.5%), a wider cell (where the site was the same) by 0.01 eV (1.1%), and more held layers by 0.11 eV (10.4%), where the percentages are of those energies' mean size. By rev-vdW-DF2's static energies this ending would take up more Al even at the film's Al-poor limit, so a lone fragment here binds to a face that would probably be partly covered. The film is taken to be this form of the crystal, though it may grow in another, or be amorphous.", "method": "Plane-wave PAW DFT in our DFT code. rev-vdW-DF2 made the structures and vibrations, from starts that learned potentials proposed, and r²SCAN+rVV10, optB88-vdW and RPBE are single points on those structures. optB88-vdW is close kin to rev-vdW-DF2, so their agreement shows little, and RPBE has no dispersion, so it binds large fragments too weakly. A star marks what is adsorbed. Each fragment is alone in its cell on a clean face, where a film that grows is crowded and rough. Energies are electronic, with no zero-point energy unless they say so. The slab is Al48Cu24, with its lowest 30 atoms held, in a cell of 1.41 nm² by 25 Å, with a dipole correction. Its k-mesh is 2×2 shifted for structures and 3×3 shifted for energies, which are extrapolated from a Gaussian smearing of 0.2 eV. Each energy had a search for lower electronic states. rev-vdW-DF2's also tested for a magnet, and the other methods have spin only where it found one. Wavenumbers are with the slab held still, so by the reduced mass the stretch of a bond to one of its atoms is too low, by up to about half where that atom is much the lighter. Reactants and products are each at their lowest found, and apart, from runs that aren't among those timed here. Free molecules and solids were relaxed in rev-vdW-DF2 too, in cells and meshes of their own, and each method has one cutoff for them and the slab. Atoms count as bonded within 1.22 times the sum of their covalent radii plus 0.1 Å, and hollows of different stacking aren't told apart.", "search": "The learned potential PET-MAD began 18 scans and 40 guesses with the bonds half made, and refined the lowest, which it also tried at 24 other places. Another learned potential climbed from 32 copies of the lowest tops. A second search began from a low pose of AlH2(dmap)* that DFT had relaxed, and DFT also tried pulling that apart. DFT tried 4 of the lowest paths, and a lower one may exist. Moves between sites and conformers are taken to be faster than the step. One calculator jumped between all these structures, which is the likely cause of any warning on its trajectory's energy.", "known_errors": ["Against 15 barriers of small molecules on Ru, Rh, Ir and NiAl, derived from measurements (three are those of functionals that match molecular beams, one of them RPBE), the mean absolute error was 0.41 eV (46% of the mean size) in rev-vdW-DF2, 0.50 (55%) in r²SCAN+rVV10, 0.35 (39%) in optB88-vdW and 0.16 (18%) in RPBE. On average rev-vdW-DF2 put the 7 from the gas 0.56 eV (77%) too low, the 5 splittings on the surface 0.29 eV (31%) too low and the 3 recombinations 0.28 eV (22%) too high. In rev-vdW-DF2, 29 differences between them of over 0.2 eV (0.87 on average) were 58% off, and 86% had the right sign. So rev-vdW-DF2 missed our pass mark (0.2 eV and 25%, with differences under 50% off and 85% right in sign). RPBE met it. Trends between faces are barely tested. No measured case had a halogen, a precursor or a large ligand, or was on Mo or a silicide.", "In all 26 whole reactions that were checked against tabulated enthalpies (of metal halides, carbonyls and RuO₄), all four methods put the way from the gaseous precursor to the film too far uphill, by a mean 1.6 to 1.9 eV a molecule (47% to 57% of the mean size). Their spread doesn't show this error, and how it's shared among the steps is unknown.", "A random 162 steps were searched again on PET-MAD alone, about three times as hard and from another seed. In rev-vdW-DF2 its top was over 0.1 eV lower (about 14% of a typical barrier) in 24, and that much higher in 11. Only 10 of the lower ones were converged saddles that lead to the products, and those were at most 0.5 eV lower.", "As a test of the program alone, VASP made r²SCAN+rVV10 single points on the same structures for 1099 steps of smaller fragments without spin. Its barriers differed from our DFT code's by a mean 0.004 eV (0.6% of their mean size), and by at most 0.03."], "outcome": "The top is a saddle that was converged on DFT's forces, with a negative curvature along its mode. DFT relaxations from its two sides gave the structures before and after it. Those could stop at 0.05 eV/Å, so either may be a shelf and no true minimum.", "top_above_the_reactants_eV": {"rev-vdW-DF2": 0.28, "r²SCAN+rVV10": 0.32, "optB88-vdW": 0.27, "RPBE": 0.33, "range": "0.06 eV, 20% of their mean size (0.05 eV without RPBE)"}, "top_above_the_free_molecule_eV": {"rev-vdW-DF2": -1.46, "r²SCAN+rVV10": -1.91, "optB88-vdW": -1.46, "RPBE": -0.28, "range": "1.63 eV, 128% of their mean size (0.45 eV without RPBE)", "signs": "agree"}, "reaction_energy_eV": {"rev-vdW-DF2": -0.33, "r²SCAN+rVV10": -0.36, "optB88-vdW": -0.35, "RPBE": -0.38, "range": "0.05 eV, 14% of their mean size (0.03 eV without RPBE)", "signs": "agree"}, "rates": {"about": "By transition-state theory, at kT/h over the highest in free energy of the top and the two sides, with no tunnelling, diffusion or count of equivalent paths. Where two fragments meet, a constant is per site, and is to be multiplied by both coverages. The adsorbate's atoms vibrate harmonically on a rigid slab, with imaginary modes and those under 50 cm⁻¹ raised to that, which understates the entropy of what is loosely bound.", "°C": [200, 300, 400], "forward": {"rev-vdW-DF2_zero_point_change_to_the_top_eV": 0.0, "rev-vdW-DF2_prefactor_over_the_top_at_300_°C_per_s": "3.7e+12", "log10_rate_constant_per_s": {"rev-vdW-DF2": [9.5, 10.0, 10.4], "r²SCAN+rVV10": [9.1, 9.7, 10.2], "optB88-vdW": [9.6, 10.1, 10.5], "RPBE": [9.0, 9.6, 10.1], "range": [0.6, 0.5, 0.4], "range_without_RPBE": [0.5, 0.4, 0.3]}}, "backward": {"rev-vdW-DF2_zero_point_change_to_the_top_eV": -0.02, "rev-vdW-DF2_prefactor_over_the_top_at_300_°C_per_s": "3.2e+12", "log10_rate_constant_per_s": {"rev-vdW-DF2": [6.1, 7.2, 8.0], "r²SCAN+rVV10": [5.5, 6.7, 7.6], "optB88-vdW": [6.1, 7.2, 8.0], "RPBE": [5.1, 6.4, 7.4], "range": [1.0, 0.8, 0.6], "range_without_RPBE": [0.6, 0.5, 0.4]}}, "from_the_gas": {"about": "Of an ideal gas that is trapped at every collision, and then either leaves or takes this step, on 15 sites a nm².", "collisions_per_site_and_s_at_10_Pa": [7100.0, 6400.0, 5900.0], "log10_chance_per_collision": {"rev-vdW-DF2": [0.0, 0.0, 0.0], "r²SCAN+rVV10": [0.0, 0.0, 0.0], "optB88-vdW": [0.0, 0.0, 0.0], "RPBE": [-3.2, -3.6, -3.8], "range": [3.2, 3.6, 3.8], "range_without_RPBE": [0.0, 0.0, 0.0]}}}, "in_rev-vdW-DF2": {"apart": {"AlH2(dmap)*": "Al to 2 Al and 1 Cu; O to 1 Al; H to 1 Al and 1 Cu", "AlH(dmap)*": "Al to 2 Al and 1 Cu; O to 1 Al", "H*": "H to 1 Al and 1 Cu"}, "along_the_path": {"before": {"eV_against_the_top_on_the_structures_mesh": -0.18, "parting_Al1–H21_Å": 1.95, "bonded": "Al to 1 Al and 1 Cu; O to 1 Al; H to 1 Al and 1 Cu"}, "top": {"eV_against_the_top_on_the_structures_mesh": 0.0, "parting_Al1–H21_Å": 1.86, "bonded": "Al to 1 Al and 1 Cu; O to 1 Al; H to 1 Cu"}, "after": {"eV_against_the_top_on_the_structures_mesh": -0.08, "parting_Al1–H21_Å": 2.62, "bonded": "Al to 1 Al and 1 Cu; O to 1 Al; H to 1 Al and 1 Cu"}}, "at_the_top": {"bonds_to_the_slab_Å": {"Al1–Cu(s)": [2.38], "Al1–Al(s)": [2.93], "O8–Al(s)": [1.89], "H21–Cu(s)": [1.63]}, "own_bonds_Å": {"C2–C6": 1.52, "Al1–O8": 1.86, "C6–O8": 1.46, "C6–C9": 1.53, "Al1–N12": 2.09, "C9–N12": 1.49, "N12–C13": 1.48, "N12–C17": 1.48, "Al1–H21": 1.86, "Al1–H22": 1.59}, "bader_charge_e": -0.05, "bader_charges_e": {"Al1": 2.21, "C2": 0.02, "C6": 0.45, "O8": -1.44, "C9": 0.28, "N12": -1.11, "C13": 0.3, "C17": 0.27}, "work_function_eV": {"clean": 4.6, "with_it": 3.07}, "d_band_centre_of_the_bonded_atoms_when_clean_eV": -3.3, "largest_move_of_a_slab_atom_Å": 0.28, "wavenumbers_cm-1": "49i 40 42 92 109 138 151 169 203 243 248 261 276 307 313 346 396 418 478 480 517 538 614 646 797 829 837 907 921 981 1005 1037 1070 1082 1113 1163 1174 1224 1258 1296 1328 1351 1362 1377 1392 1415 1426 1430 1431 1443 1445 1453 1456 1840 2913 2918 2922 2928 2931 2977 2998 3005 3009 3010 3037 3044", "structure_Å": "Al1 0.00 0.00 2.02; C2 2.21 -3.05 3.28; H3 2.50 -3.69 2.43; H4 1.20 -3.35 3.62; H5 2.93 -3.21 4.09; C6 2.21 -1.60 2.85; H7 3.20 -1.33 2.44; O8 1.22 -1.38 1.80; C9 1.81 -0.66 3.99; H10 2.64 -0.53 4.70; H11 0.95 -1.09 4.53; N12 1.38 0.66 3.45; C13 0.73 1.47 4.52; H14 0.39 2.42 4.09; H15 1.45 1.68 5.33; H16 -0.14 0.93 4.91; C17 2.53 1.41 2.90; H18 2.20 2.38 2.51; H19 3.30 1.57 3.68; H20 2.99 0.85 2.07; H21 0.75 1.23 0.85; H22 -1.21 -0.25 3.04; Cu(s) -0.20 0.55 -0.28; Al(s) 1.34 -1.54 -0.08"}}, "notes": ["No barrier was sought between the gas and its adsorbed state."], "run_times": ["a search for a fragment's poses with the learned potential PET-MAD (94 atoms): 872 s on 16 vCPUs (Intel Xeon).", "a search for a step's saddles with the learned potential PET-MAD, 2 runs (94 atoms): 818 to 1,079 s each on 16 vCPUs (AMD EPYC).", "rev-vdW-DF2 search for a saddle and its ends in our DFT code, with the learned potential PET-MAD choosing the steps, 4 runs (94 atoms): 498 to 3,772 s each on 16 vCPUs (Intel Xeon).", "rev-vdW-DF2 relaxation of a slab in our DFT code (72 atoms): 53 s on 16 vCPUs (Intel Xeon).", "rev-vdW-DF2 single point on a slab in our DFT code, with a search for lower electronic states, 3 runs (72 to 94 atoms): 18 to 454 s each on 16 vCPUs (AMD EPYC, Intel Xeon).", "r²SCAN+rVV10 single point on a slab in our DFT code, with a search for lower electronic states, 2 runs (72 to 94 atoms): 144 to 322 s each on 16 vCPUs (AMD EPYC, Intel Xeon).", "optB88-vdW single point on a slab in our DFT code, with a search for lower electronic states, 2 runs (72 to 94 atoms): 32 to 45 s each on 16 vCPUs (AMD EPYC, Intel Xeon).", "RPBE single point on a slab in our DFT code, with a search for lower electronic states, 2 runs (72 to 94 atoms): 27 to 48 s each on 16 vCPUs (AMD EPYC).", "searches for saddles and their ends with a learned potential, and not DFT (94 atoms): 26 s on one shared H100.", "rev-vdW-DF2 force constants of an adsorbate by finite differences in our DFT code, 4 runs (94 atoms): 499 to 1,182 s each on 16 vCPUs (AMD EPYC, Intel Xeon)."]}